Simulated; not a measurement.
{"formula": "In2S3", "space_group": "Imm2", "property": "effective masses", "method": {"name": "r²SCAN+rVV10 without spin–orbit coupling or phonons, as the bare bands' conductivity masses, averaged over each edge's carriers at 300 K", "program": "The DFT code and BoltzTraP2 26.3.1", "known_error": "In our tests against HSE06 with spin–orbit coupling, r²SCAN's mean masses were 8% off for the electrons of 12 semiconductors and 13% off for the holes of nine, which were mostly too light."}, "notes": ["A carrier's mass is the harmonic mean over directions.", "The distance to the next band is the least at one k-point, among the states within 0.1 eV of the edge.", "Coordinates of k are in the reciprocal axes of the conventional cell.", "The remaining notes are on the crystal's structure and ground state.", "The gap in r²SCAN+rVV10 is typically 20 to 30% too narrow, by our tests."], "values": {"electron_mass_mₑ": 0.22, "electron_masses_by_direction_mₑ": {"along a": 0.2, "along c": 0.22, "along b": 0.25}, "electron_density_of_states_mass_mₑ": 0.21, "effective_density_of_conduction_states_at_300_K_per_cm3": 2.4e+18, "conduction_bottom_at": "Γ", "distance_to_the_next_conduction_band_eV": 2.02, "hole_mass_mₑ": 1.2, "hole_masses_by_direction_mₑ": {"along a": 0.51, "along c": 2.7, "along b": 9.2}, "hole_density_of_states_mass_mₑ": 2.2, "effective_density_of_valence_states_at_300_K_per_cm3": 8.3e+19, "valence_top_at": "zone-boundary point k = (0, 1, 0)", "distance_to_the_next_valence_band_eV": 0.7}, "structure": {"cell": {"a": 3.944, "b": 11.964, "c": 5.482}, "sites": [["In", "4d", 0, 0.1565, 0], ["S", "2a", 0, 0, 0.2718], ["S", "4d", 0, 0.3409, 0.2165]], "relaxed_in": "r²SCAN+rVV10", "starting_structure": "a calculated one from the Alexandria database"}, "ground_state": {"method": "r²SCAN+rVV10", "program": "dft", "energy_above_hull_meV_per_atom": 69, "magnetic_order": "none"}, "notes_on_the_results": {"notes": ["The remaining notes are on the crystal's structure and ground state.", "The crystal lies 69 meV per atom above another structure of this formula, a measured one (COD 4000813) in space group I4_1/amd."]}, "run_times": {"this_property": ["r²SCAN+rVV10 single point with band energies, 4 runs (5 atoms, 72 k-points): from 10 s (bands at 73 k-points) to 14 s (bands at 239 k-points) on 4 vCPUs (AMD EPYC), summing to 48 s.", "r²SCAN+rVV10 single point with band energies, 2 runs (5 atoms, 72 k-points, bands at 320 k-points): 6 to 8 s each on 16 vCPUs (AMD EPYC).", "BoltzTraP2, band interpolation and Boltzmann transport (5 atoms, 2 bands, 516 irreducible k-points): 27 s on 4 vCPUs (AMD EPYC).", "Together these used 8.7 vCPU-minutes."]}}